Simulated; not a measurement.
{"formula": "YSn", "space_group": "Cmcm", "property": "plasma frequency and Fermi velocity", "method": {"name": "r²SCAN", "program": "The DFT code and BoltzTraP2 26.3.1", "known_error": "In our tests on 28 metals, its plasma frequencies missed the measured ones by 13% in the median and were mostly too high, most of all in the magnets Fe and FeSn, at 1.7 and 2.6 times the measured."}, "notes": ["BoltzTraP2 interpolated the bands from 288 irreducible k-points. The sums over the Fermi surface are at 300 K, without spin–orbit coupling. The plasma frequency is Drude's, unscreened. All electrons are taken to have one mean free path λ, which isn't calculated. Correlations that make electrons heavier are left out."], "structure": {"cell": {"a": 4.501, "b": 11.419, "c": 4.287}, "sites": [["Y", "4c", 0, 0.1347, 0.25], ["Sn", "4c", 0, 0.4069, 0.25]], "relaxed_in": "r²SCAN", "starting_structure": "a calculated one from the Open Quantum Materials Database"}, "values": {"plasma_frequency_eV": 3.66, "rms_fermi_velocity_1e5_m_per_s": 5.11, "resistivity_times_mean_free_path_1e-16_ohm_m2": 20.1, "lowest_plasma_frequency_eV": 2.2, "highest_plasma_frequency_eV": 5.2, "resistivity_times_mean_free_path_along_best_axis_1e-16_ohm_m2": 9.76, "resistivity_times_mean_free_path_along_worst_axis_1e-16_ohm_m2": 51.4}, "ground_state": {"method": "r²SCAN", "program": "dft", "energy_above_hull_meV_per_atom": 0, "magnetic_order": "none"}, "notes_on_the_results": {"notes": ["The plasma frequency is 5.20 eV along c, 2.86 along b and 2.20 along a, with a root mean square of 3.66. On their own k-mesh, these sums have 0.54 states per eV and atom at the Fermi level.", "The resistivity times λ is 9.76 × 10⁻¹⁶ Ω m² along c, 36.9 along b and 51.4 along a, with a harmonic mean of 20.1."]}, "run_times": {"this_property": ["r²SCAN single point with band energies, 3 runs (4 atoms, 400 k-points): from 11 s (bands at 126 k-points) to 22 s (bands at 320 k-points) on 4 vCPUs (AMD EPYC), summing to 47 s.", "BoltzTraP2, band interpolation and Boltzmann transport, 2 runs (4 atoms, 3 bands): 3 s (126 irreducible k-points) and 3 s (288 irreducible k-points) on 4 vCPUs (Intel Xeon).", "Together these used 3.5 vCPU-minutes."]}}